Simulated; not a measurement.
{"formula": "Cs3Y3PuO8", "space_group": "R-3m", "property": "effective masses", "method": {"name": "r²SCAN without spin–orbit coupling or phonons, as the bare bands' conductivity masses, averaged over each edge's carriers at 300 K", "program": "The DFT code and BoltzTraP2 26.3.1"}, "notes": ["A carrier's mass is the harmonic mean over directions.", "The distance to the next band is the least at one k-point, among the states within 0.1 eV of the edge.", "The masses are averaged over magnetic domains.", "A density-of-states mass is that of one band with both spins which would hold as many carriers.", "The moments are held in their order, which a real crystal may have lost at 300 K. Another order, even of nearly the same energy, can halve or double a heavy mass.", "In reality an actinide's 5f bands are much changed by spin–orbit coupling and by correlation, which are left out, so the figures for any edge that is made of them are only a rough guide.", "Coordinates of k are in the reciprocal axes of the conventional cell.", "The remaining notes are on the crystal's structure and ground state.", "A partly filled 5f shell has several states in r²SCAN, and a calculation can end in one that is up to 0.1 eV per atom above the lowest, with another gap and another ranking of the magnetic orders.", "r²SCAN puts the filled 5f levels of plutonium too high and the empty ones too low, so the real gap may be much wider than r²SCAN's, as it was by 1.5 to 2 eV in our tests of three dioxides.", "r²SCAN can choose the wrong magnetic order, or give one to a crystal that really has none."], "caution": "Some of these results are doubtful; see the notes after them.", "values": {"electron_mass_mₑ": 4.6, "electron_masses_by_direction_mₑ": {"in the ab plane": 4.4, "along c": 5.0}, "electron_density_of_states_mass_mₑ": 2.3, "effective_density_of_conduction_states_at_300_K_per_cm3": 8.9e+19, "conduction_bottom_at": "zone-boundary point k = (0, 0, 1.5)", "distance_to_the_next_conduction_band_of_its_spin_eV": 0.11, "distance_to_the_conduction_bottom_of_the_other_spin_eV": 0.42, "hole_mass_mₑ": 8.0, "hole_masses_by_direction_mₑ": {"in the ab plane": 5.7, "along c": 43}, "hole_density_of_states_mass_mₑ": 5.5, "effective_density_of_valence_states_at_300_K_per_cm3": 3.3e+20, "valence_top_at": "Γ", "distance_to_the_next_valence_band_of_its_spin_eV": 0.01, "distance_to_the_valence_top_of_the_other_spin_eV": 1.74}, "structure": {"cell": {"a": 7.014, "c": 20.826}, "sites": [["Cs", "9d", 0.5, 0, 0.5], ["Y", "9e", 0.5, 0, 0], ["Pu", "3a", 0, 0, 0], ["O", "6c", 0, 0, 0.2804], ["O", "18h", 0.1623, 0.8377, 0.0522]], "relaxed_in": "r²SCAN", "starting_structure": "a calculated one from the Alexandria database"}, "ground_state": {"method": "r²SCAN", "program": "dft", "energy_above_hull_meV_per_atom": 13, "magnetic_order": "ferromagnetic", "kind_of_order_is_decided_in_this_method": false}, "notes_on_the_results": {"notes": ["The gap of these bands, 1.20 eV, is well under HSE06's, 3.19, so their edges may be other states than the real ones, or have other shapes.", "The remaining notes are on the crystal's structure and ground state.", "The ground state's moments on plutonium are the spins alone, without the orbital moments that spin–orbit coupling brings. The real moments on plutonium, and their order, may be quite different, or they may vanish.", "The magnetic order is undecided, since the lowest states are too close to rank with confidence.", "The gap depends on the order: in r²SCAN and on the same k-points, another state, with opposed spins and no net moment, has a gap that is 0.09 eV wider."], "on_the_method": {"known_error": "We have no test on magnets or on bands as narrow as its electrons' and holes', whose masses depend strongly on the functional, and whose real carriers often hop as small polarons."}}, "run_times": {"this_property": ["r²SCAN single point with band energies, 5 runs (15 atoms, 135 k-points, spin-polarised): from 24 s (bands at 48 k-points) to 2.5 min (bands at 320 k-points) on 16 vCPUs, summing to 7.3 min.", "BoltzTraP2, band interpolation and Boltzmann transport (15 atoms, 7 bands, 436 irreducible k-points): 4 s on 4 vCPUs (AMD EPYC).", "Together these used 1.9 vCPU-hours."]}}